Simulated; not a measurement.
{"material": "amorphous SiO₂/largely crystalline HfO₂ with an oxide layer of 75% In and 25% Mg", "family": "dipole layers between amorphous silica and largely crystalline hafnia", "design": {"dopant": "Mg", "codopant": "In", "share": 75}, "added_cations_1e14_per_cm2": {"In": 5.44, "Mg": 1.81}, "method": "Learned potentials made this structure. NEP89 quenched the two films, and PET-MAD relaxed them, and then, with every mass set to 25 u, melted the middle of the stack at 5000 K, held it at 3200 K for 4.5 ps, cooled it to 1400 K in 9 ps and then to 100 K, and relaxed it. r²SCAN at 500 eV (PAW, Γ point, dipole correction) then relaxed it for up to 12 steps, towards 0.12 eV/Å. Atoms tagged 0 stayed where the potentials put them, and those tagged 2 moved as one body. The undoped stacks' and crystalline oxides' values were calculated beforehand in the DFT code, with the same PAW files. A threshold shift is the vacuum step of a blank, which is the same stack with a layer of HfO₂, less this stack's.", "check_against_measurements": "This method missed its check: for six elements, differences between mean shifts were 0.32 V off, where 0.25 was allowed and predicting no change gives 0.44. That supports a large change's direction, and not its size. The other quantities are unchecked. No measured shift was compared for In.", "limits": "There is no silicon channel, gate metal or fixed charge, and the layer was put at the interface by hand. The potentials have no explicit long-range electrostatics. PET-MAD's energies favour large dipoles more than r²SCAN's do, so it probably exaggerates differences between layers. The slab's free faces can set its gap. The melt's height is fixed by an assumed volume for each oxide, which the added thickness mostly repeats.", "note": "This is one small glass. Its step scatters from glass to glass by 0.6 to 1.2 V, depending on the layer, so only the mean of many is a prediction. A state's shares are as the DFT code divides it among the atoms, and another division would give other shares.", "zero_of_the_shifts": "The blank only adds HfO₂ to HfO₂, which should shift nothing, yet its vacuum step lies 0.26 ± 0.05 V from that of the stack with no layer, for an unknown cause. So the zero of these shifts is unsure by about that much, and those from the blank were mostly more negative than the measured ones.", "threshold_shift_of_all_cells_V": {"mean": -0.276, "standard_error": 0.065, "cells": 128, "mean_from_the_stack_with_no_layer": -0.012}, "r2SCAN": {"vacuum_step_hafnia_less_silica_eV": -1.796, "slab_gap_eV": 3.13, "highest_filled_state_shares": {"Si": 0.0, "O": 0.94, "Hf": 0.04, "In": 0.02, "Mg": 0.0}, "lowest_empty_state_shares": {"Si": 0.01, "O": 0.51, "Hf": 0.06, "In": 0.41, "Mg": 0.01}, "threshold_shift_V": 0.401, "largest_force_left_eV_per_angstrom": 0.094, "dopants": {"In": {"effective_coordination_number": 4.76, "oxygen_bond_angstrom": 2.126, "share_of_its_oxygens_on_Si": 0.04, "share_of_its_oxygens_on_Hf": 0.96}, "Mg": {"effective_coordination_number": 4.8, "oxygen_bond_angstrom": 2.053, "share_of_its_oxygens_on_Si": 0.56, "share_of_its_oxygens_on_Hf": 0.67}}, "Si_O_Si_bridges": 46, "oxygens_on_one_Si": 5, "O_O_bonds": 0}, "structure_from_the_learned_potentials": {"cell_angstrom": [10.5, 10.5, 29.0], "elements": "Si O O Si O O O O O O O O O O Si O O O O Si O Si O Si O O O Si O O Si O Si Si O O O O O Si O O Si Si Si Si Si O O O O O O Si Si O O O Si Si Si Si O O O O O O Si Si O O O O Hf O O Hf Hf O O Hf O O O O O Hf Hf O O Hf Hf O O Hf O O O O O Hf O O O Hf Hf Hf O O Hf O O O Hf O O O O O O O O Hf O Hf Hf Hf Hf O O O O O O O O Hf Hf Hf Hf O O O In O O O In O O In Mg In In O O In O Mg O O O", "tags": "1001111100110100100000001010110110011001000101000001100100111100111110012212212222211111122211212111212122211212122211221122112121112212122211111111111111111111111", "positions_angstrom": [[5.497, 5.09, 10.122], [6.033, 1.217, 6.516], [3.886, 8.082, 8.831], [3.016, 3.353, 11.192], [1.463, 0.77, 12.168], [0.313, 6.44, 12.041], [10.314, 0.488, 9.977], [6.895, 4.365, 10.469], [4.447, 2.524, 8.242], [1.002, 2.716, 5.479], [3.443, 2.514, 12.516], [7.376, 1.958, 11.163], [8.086, 0.843, 8.201], [1.462, 7.813, 9.952], [3.244, 1.565, 8.772], [6.092, 9.52, 8.048], [1.783, 4.326, 11.642], [9.304, 9.105, 8.25], [6.905, 5.936, 6.244], [1.547, 9.244, 6.082], [5.449, 5.414, 8.494], [9.769, 4.477, 8.711], [0.288, 3.91, 7.611], [2.596, 6.413, 6.205], [6.6, 10.346, 12.605], [10.462, 9.365, 5.803], [8.049, 9.995, 10.472], [6.982, 0.121, 7.218], [6.728, 6.048, 13.722], [4.201, 4.198, 10.523], [2.14, 1.703, 6.093], [9.226, 3.721, 11.851], [5.407, 6.493, 12.877], [4.805, 9.402, 9.019], [7.857, 9.764, 6.149], [8.867, 3.217, 9.267], [4.121, 5.611, 13.497], [8.753, 5.523, 8.021], [1.642, 5.239, 5.607], [2.965, 0.971, 12.81], [5.622, 3.816, 6.343], [9.032, 7.354, 6.186], [8.516, 5.862, 6.457], [7.785, 0.499, 11.724], [4.952, 2.414, 6.691], [0.101, 0.146, 11.578], [9.152, 8.893, 6.615], [4.192, 6.049, 6.186], [2.104, 0.169, 5.541], [2.278, 7.878, 5.5], [9.487, 4.816, 5.596], [2.671, 2.148, 10.147], [2.344, 7.845, 12.502], [5.515, 5.344, 6.858], [2.284, 7.912, 8.583], [5.41, 9.29, 10.498], [2.138, 6.531, 7.76], [2.01, 1.713, 7.73], [8.988, 10.386, 9.199], [1.087, 7.818, 11.536], [0.126, 4.804, 11.755], [8.09, 3.322, 10.674], [3.814, 0.082, 8.609], [1.738, 9.137, 7.686], [10.443, 5.028, 10.067], [0.06, 9.054, 11.767], [5.472, 6.278, 11.241], [3.969, 10.413, 12.159], [5.276, 9.482, 12.095], [0.465, 4.179, 6.021], [3.65, 2.209, 5.744], [5.221, 8.126, 12.963], [7.26, 10.199, 23.455], [2.013, 3.188, 23.472], [2.33, 8.46, 19.402], [2.013, 10.193, 23.46], [4.456, 6.685, 23.521], [10.02, 6.808, 18.163], [5.885, 3.188, 21.981], [9.7, 3.192, 23.518], [7.26, 3.196, 23.448], [0.64, 10.194, 21.988], [9.702, 6.695, 23.512], [0.662, 5.024, 17.81], [9.718, 3.55, 16.03], [5.369, 10.289, 15.918], [1.055, 8.089, 17.794], [5.009, 10.196, 17.835], [4.831, 6.733, 18.045], [2.012, 6.695, 23.471], [4.456, 3.183, 23.516], [0.642, 3.194, 21.997], [2.155, 4.934, 19.329], [8.62, 3.564, 19.108], [10.025, 4.943, 21.703], [3.814, 4.903, 15.473], [2.049, 8.441, 21.509], [6.039, 6.711, 19.857], [6.414, 10.171, 19.705], [3.564, 1.305, 17.532], [7.297, 8.442, 21.504], [9.545, 2.809, 14.106], [10.023, 8.444, 21.697], [0.838, 3.224, 19.801], [2.052, 4.946, 21.516], [8.555, 8.443, 23.086], [3.304, 1.436, 23.094], [10.145, 3.07, 17.967], [8.567, 6.528, 19.492], [7.298, 4.951, 21.5], [2.382, 1.401, 19.346], [4.455, 10.186, 23.519], [6.387, 5.229, 17.689], [9.702, 10.193, 23.512], [8.552, 1.443, 23.083], [7.295, 1.444, 21.497], [6.204, 1.537, 17.707], [2.053, 6.345, 15.225], [10.024, 1.446, 21.699], [4.769, 1.436, 21.697], [0.971, 10.179, 19.748], [3.365, 6.694, 19.52], [4.774, 4.939, 21.706], [3.304, 8.435, 23.094], [6.081, 3.276, 19.839], [7.287, 4.952, 19.445], [8.552, 4.943, 23.086], [7.401, 8.348, 19.395], [5.886, 10.189, 21.986], [3.334, 3.199, 19.481], [0.411, 1.589, 14.667], [3.538, 10.156, 19.503], [2.048, 1.448, 21.509], [4.772, 8.437, 21.703], [1.104, 1.661, 17.726], [7.262, 6.694, 23.465], [5.08, 3.384, 15.822], [0.643, 6.694, 21.994], [5.891, 6.689, 21.991], [3.307, 4.936, 23.099], [2.027, 1.572, 15.799], [6.173, 8.339, 17.844], [3.621, 8.453, 17.572], [4.995, 6.524, 15.99], [10.46, 10.172, 17.809], [7.699, 2.246, 14.389], [3.136, 0.794, 14.389], [0.844, 6.662, 19.888], [4.832, 3.156, 17.986], [1.324, 10.06, 16.168], [9.285, 0.75, 12.421], [7.49, 1.587, 19.357], [2.174, 6.049, 13.168], [2.219, 8.255, 15.962], [7.094, 6.142, 15.734], [0.169, 4.519, 13.554], [2.227, 3.616, 15.593], [6.176, 1.57, 15.464], [9.132, 1.228, 18.155], [0.606, 4.935, 15.59], [9.004, 6.398, 16.462], [3.582, 5.025, 17.634], [9.053, 8.736, 18.357]]}, "structure_after_r2SCAN": {"cell_angstrom": [10.5, 10.5, 29.0], "elements": "Si O O Si O O O O O O O O O O Si O O O O Si O Si O Si O O O Si O O Si O Si Si O O O O O Si O O Si Si Si Si Si O O O O O O Si Si O O O Si Si Si Si O O O O O O Si Si O O O O Hf O O Hf Hf O O Hf O O O O O Hf Hf O O Hf Hf O O Hf O O O O O Hf O O O Hf Hf Hf O O Hf O O O Hf O O O O O O O O Hf O Hf Hf Hf Hf O O O O O O O O Hf Hf Hf Hf O O O In O O O In O O In Mg In In O O In O Mg O O O", "tags": "1001111100110100100000001010110110011001000101000001100100111100111110012212212222211111122211212111212122211212122211221122112121112212122211111111111111111111111", "positions_angstrom": [[5.473, 5.124, 10.094], [6.033, 1.217, 6.516], [3.886, 8.082, 8.831], [2.991, 3.395, 11.163], [1.431, 0.772, 12.049], [0.325, 6.516, 11.95], [10.288, 0.544, 9.915], [6.867, 4.42, 10.487], [4.447, 2.524, 8.242], [1.002, 2.716, 5.479], [3.377, 2.55, 12.499], [7.303, 1.974, 11.064], [8.086, 0.843, 8.201], [1.522, 7.888, 9.993], [3.244, 1.565, 8.772], [6.092, 9.52, 8.048], [1.751, 4.364, 11.584], [9.304, 9.105, 8.25], [6.905, 5.936, 6.244], [1.547, 9.244, 6.082], [5.449, 5.414, 8.494], [9.769, 4.477, 8.711], [0.288, 3.91, 7.611], [2.596, 6.413, 6.205], [6.568, 10.398, 12.58], [10.462, 9.365, 5.803], [8.038, 10.008, 10.457], [6.982, 0.121, 7.218], [6.668, 6.087, 13.487], [4.193, 4.233, 10.529], [2.14, 1.703, 6.093], [9.18, 3.746, 11.771], [5.334, 6.571, 12.71], [4.805, 9.402, 9.019], [7.857, 9.764, 6.149], [8.839, 3.233, 9.236], [4.032, 5.681, 13.252], [8.753, 5.523, 8.021], [1.642, 5.239, 5.607], [2.917, 0.984, 12.69], [5.622, 3.816, 6.343], [9.032, 7.354, 6.186], [8.516, 5.862, 6.457], [7.739, 0.544, 11.669], [4.952, 2.414, 6.691], [0.035, 0.211, 11.51], [9.152, 8.893, 6.615], [4.192, 6.049, 6.186], [2.104, 0.169, 5.541], [2.278, 7.878, 5.5], [9.487, 4.816, 5.596], [2.667, 2.174, 10.133], [2.177, 8.071, 12.635], [5.515, 5.344, 6.858], [2.284, 7.912, 8.583], [5.455, 9.295, 10.473], [2.138, 6.531, 7.76], [2.01, 1.713, 7.73], [8.973, 10.387, 9.18], [1.019, 7.948, 11.535], [0.096, 4.863, 11.697], [8.033, 3.344, 10.621], [3.814, 0.082, 8.609], [1.738, 9.137, 7.686], [10.429, 5.07, 10.037], [-0.077, 9.118, 11.696], [5.416, 6.404, 11.084], [3.964, 10.499, 11.995], [5.254, 9.543, 12.043], [0.465, 4.179, 6.021], [3.65, 2.209, 5.744], [5.125, 8.189, 12.9], [7.096, 10.323, 23.1], [1.848, 3.312, 23.117], [2.164, 8.568, 19.032], [1.849, 10.317, 23.105], [4.292, 6.809, 23.166], [9.907, 6.93, 17.82], [5.721, 3.312, 21.626], [9.536, 3.316, 23.163], [7.096, 3.32, 23.093], [0.476, 10.318, 21.633], [9.538, 6.82, 23.157], [0.543, 5.13, 17.511], [9.551, 3.681, 15.794], [5.287, 10.336, 15.594], [0.932, 8.187, 17.406], [4.881, 10.272, 17.488], [4.684, 6.861, 17.706], [1.848, 6.82, 23.116], [4.292, 3.307, 23.161], [0.478, 3.319, 21.642], [2.033, 5.047, 18.998], [8.463, 3.655, 18.811], [9.861, 5.067, 21.348], [3.699, 4.981, 15.212], [1.884, 8.565, 21.153], [5.884, 6.82, 19.506], [6.256, 10.274, 19.35], [3.432, 1.385, 17.212], [7.133, 8.567, 21.148], [9.408, 2.918, 13.903], [9.859, 8.568, 21.342], [0.681, 3.356, 19.485], [1.888, 5.07, 21.16], [8.391, 8.568, 22.73], [3.14, 1.56, 22.738], [10.005, 3.181, 17.696], [8.419, 6.639, 19.122], [7.134, 5.075, 21.144], [2.239, 1.484, 19.023], [4.291, 10.31, 23.164], [6.274, 5.336, 17.345], [9.537, 10.318, 23.156], [8.387, 1.567, 22.727], [7.131, 1.568, 21.142], [6.065, 1.623, 17.365], [1.975, 6.412, 15.018], [9.86, 1.571, 21.343], [4.605, 1.561, 21.342], [0.802, 10.291, 19.393], [3.211, 6.825, 19.178], [4.61, 5.064, 21.351], [3.14, 8.559, 22.739], [5.92, 3.399, 19.489], [7.152, 5.069, 19.103], [8.388, 5.067, 22.73], [7.267, 8.451, 19.048], [5.722, 10.313, 21.631], [3.17, 3.29, 19.148], [0.326, 1.743, 14.399], [3.382, 10.251, 19.174], [1.884, 1.572, 21.154], [4.608, 8.561, 21.348], [0.963, 1.777, 17.422], [7.098, 6.819, 23.109], [4.953, 3.453, 15.512], [0.479, 6.818, 21.639], [5.727, 6.814, 21.636], [3.143, 5.061, 22.744], [1.92, 1.678, 15.543], [6.06, 8.431, 17.492], [3.483, 8.572, 17.209], [4.874, 6.624, 15.675], [10.29, 10.279, 17.439], [7.568, 2.325, 14.117], [3.057, 0.727, 14.256], [0.696, 6.803, 19.544], [4.692, 3.236, 17.666], [1.138, 10.179, 15.838], [9.234, 0.833, 12.347], [7.336, 1.687, 19.009], [2.109, 6.156, 13.017], [2.102, 8.414, 15.525], [7.0, 6.217, 15.483], [0.082, 4.626, 13.419], [2.115, 3.714, 15.369], [6.016, 1.644, 15.128], [8.994, 1.338, 17.838], [0.499, 5.04, 15.373], [8.929, 6.497, 16.126], [3.486, 5.121, 17.355], [8.919, 8.848, 18.029]]}, "run_times": ["melt and quench of 2 cells with the learned potential PET-MAD, 64 runs (163 atoms): 2,043 to 5,865 s each on 4 vCPUs (AMD EPYC, Intel Xeon).", "r²SCAN relaxation, 128 runs (163 atoms): 87 to 713 s each on 16 vCPUs (AMD EPYC, Intel Xeon).", "HSE06 single point, 4 runs (163 atoms): 634 to 851 s each on 16 vCPUs (AMD EPYC, Intel Xeon)."]}